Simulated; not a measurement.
{"formula": "CsAgYBr5", "space_group": "C2/c", "property": "refractive index and optical absorption", "method": {"name": "r²SCAN+rVV10 by independent particles, moved to HSE06's gap, without excitons, local fields, phonons or spin–orbit coupling", "program": "dft", "known_error": "In our tests on 54 crystals with direct gaps over 1.2 eV, it missed the refractive index measured below the gap by 3% on average, while Abbe numbers were about a quarter too high, and absorption near the edge was often only half the measured."}, "notes": ["The onsets rest on HSE06's gap, which is too narrow in such halides, and leave out excitons, which lower a real edge and so take back part of that error. In our tests on five, that gap lay from 1.5 eV under the measured edge of absorption to 0.3 above it.", "The remaining notes are on the crystal's structure and ground state.", "r²SCAN+rVV10 puts Cu's and Ag's filled d levels too high, so such a compound's gap is typically 1 to 2 eV too narrow, and can close."], "values": {"refractive_index_at_long_wavelengths": 1.82, "electronic_permittivity": 3.31, "refractive_index_at_589_nm": 1.86, "refractive_index_at_589_nm_by_polarisation": {"at 28° from a": 1.84, "at 45° from c": 1.88, "along b": 1.88}, "birefringence_at_long_wavelengths": 0.032, "birefringence_at_589_nm": 0.037, "abbe_number": 26, "onset_of_direct_absorption_at_1_per_μm_eV": 4.41, "onset_above_band_gap_eV": 0.26, "onset_of_direct_absorption_at_10_per_μm_eV": 4.8, "direct_absorption_at_589_nm_per_μm": 0, "efficiency_of_an_ideal_solar_cell_0.5_μm_thick_by_direct_absorption_percent": 0.0}, "structure": {"cell": {"a": 9.064, "b": 12.689, "c": 10.452, "beta": 107.49}, "sites": [["Cs", "4e", 0, 0.3564, 0.25], ["Ag", "4e", 0, 0.6757, 0.25], ["Y", "4a", 0, 0, 0], ["Br", "4e", 0, 0.0757, 0.25], ["Br", "8f", 0.1078, 0.1993, 0.591], ["Br", "8f", 0.196, 0.4294, 0.9589]], "relaxed_in": "r²SCAN+rVV10", "starting_structure": "a calculated one from the Alexandria database"}, "ground_state": {"method": "r²SCAN+rVV10", "program": "dft", "energy_above_hull_meV_per_atom": 56, "magnetic_order": "none"}, "notes_on_the_results": {"notes": ["Every transition is moved up by 0.85 eV, which makes the least direct gap 4.16 eV, as in HSE06. That is also its band gap.", "The transition across r²SCAN+rVV10's least direct gap, at Γ, is weak: its Kane energy 2|p|²/m is 0.44 eV, as a mean over polarisations. The first transition at that point whose mean Kane energy is 1 eV or more lies 0.26 eV higher.", "Some polarisation reaches 1 per μm at 4.22 eV, and at 4.65 eV all of them do, a spread of 0.43 eV. The first polarisation lies at 5° from a and the last at 6° from c, 74° apart.", "Up to 11 eV, the mean ε₂, smoothed by 0.1 eV, has peaks of 2.6 at 5.3 eV, 3.0 at 6.1 eV and 4.1 at 8.9 eV."]}, "run_times": {"this_property": ["HSE06 single point with band energies (16 atoms, 12 k-points, bands at 3 k-points): 24 s on 16 vCPUs (Intel Xeon).", "r²SCAN+rVV10 single point with independent-particle optics (16 atoms, 30 k-points, 182 bands, k·p interpolation between the k-points): 2.1 min on 4 vCPUs (Intel Xeon).", "r²SCAN+rVV10 single point with independent-particle optics (16 atoms, 30 k-points, 1 k-point for the optics, 49 empty bands): 57 s on 4 vCPUs (Intel Xeon).", "Together these used 19 vCPU-minutes."]}}